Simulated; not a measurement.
{"formula": "IrSbP", "space_group": "P2_1/c", "property": "band gap", "method": {"name": "HSE06, without phonons or spin–orbit coupling, but for the values that name the coupling", "program": "dft", "known_error": "In our tests on nine compounds of Pd, Pt or Ir without moments, none an oxide, fluoride or chloride, HSE06 missed the measured gap by 0.3 eV on average, either way."}, "notes": ["In our tests on eight semiconductors of Ru or Ir, HSE06's gaps were 0.3 eV wider than measured on average, and r²SCAN's were the nearer in six.", "HSE06's band edges were sought on its k-mesh, at points where the ground state's bands lie at or near their edges, and where its own levels pointed to a narrower gap. So a place that symmetry doesn't fix is usually taken from those bands, and is only rough.", "The change that spin–orbit coupling makes to the gap is from HSE06 made self-consistent with it.", "Coordinates of k are in the reciprocal axes of the conventional cell."], "structure": {"cell": {"a": 6.246, "b": 6.19, "c": 6.265, "beta": 112.44}, "sites": [["Ir", "4e", 0.2058, 0.0168, 0.2018], ["Sb", "4e", 0.3434, 0.623, 0.1372], ["P", "4e", 0.1487, 0.136, 0.8254]], "relaxed_in": "r²SCAN", "starting_structure": "a calculated one from the Alexandria database"}, "values": {"band_gap_eV": 1.46, "gap_type": "indirect, but nearly direct", "valence_top_at": "zone-boundary point k = (0.5, 0.5, −0.5)", "conduction_bottom_at": "near k = (0.05, 0, 0.04)", "least_direct_gap_eV": 1.49, "least_direct_gap_at": "zone-boundary point k = (0.5, 0.5, −0.5)", "band_gap_with_spin_orbit_eV": 1.4, "gap_type_with_spin_orbit": "direct, or nearly so", "least_direct_gap_with_spin_orbit_eV": 1.4}, "ground_state": {"method": "r²SCAN", "program": "dft", "energy_above_hull_meV_per_atom": 0, "band_gap_eV": 1.09, "band_gap_with_spin_orbit_eV": 1.04, "magnetic_order": "none"}, "run_times": {"this_property": ["HSE06 single point with band energies, 2 runs (12 atoms): 17 s (20 k-points, bands at 3 k-points) and 45 s (72 k-points, bands at 10 k-points) on 16 vCPUs (AMD EPYC).", "HSE06+SOC single point with band energies (12 atoms, 20 k-points, bands at 3 k-points): 2.2 min on 16 vCPUs (AMD EPYC).", "Together these used 52 vCPU-minutes."]}}